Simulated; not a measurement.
{"material": "amorphous Ba₀.₆Al₀.₄O₁.₂ on 4H-SiC", "family": "amorphous insulators on GaN and silicon carbide", "design": {"channel": "4H-SiC", "host": "Ba", "guest": "Al", "share": 0.4, "nitrogen": 0}, "what": "one periodic stack of amorphous Ba₀.₆Al₀.₄O₁.₂ and 4H-SiC(0001), with two interfaces", "formula": "Al18Ba27C120H24O66Si120", "method": "Quenched from the melt with the learned potential PET-MAD, and partly relaxed in r²SCAN with the channel's inner planes held. The barriers use this stack's line-up, HSE06 edges for the channel, and dielectric-dependent PBE0 edges for the vibrating glass. The channel is two mirrored halves, whose backs are capped with hydrogen and face each other across a gap.", "check_against_measurements": {"summary": "Barriers for holes were compared with 18 photoemission values from three groups, mostly of simple oxides on GaN. A change of insulator within one group's values was 0.63 eV off, against 1.03 eV for predicting no change, but among the metal oxides alone it was hardly better than predicting no change. Barriers for electrons failed the same check (1.6 eV off, no better than no change), and oxynitrides, the interface's own dipole and the other properties are unchecked.", "properties": {"barrier for holes": {"bar": "missed, with an error in a change of 0.63 eV, where 0.5 was allowed and predicting no change gives 1.03", "least_change_taken_as_resolved": "0.65 eV"}}, "failed": {"barrier for electrons": "an error in a change of 1.63 eV, against a bar of 0.50 and 1.60 for predicting no change"}}, "known_limit": "Against 12 measured cases on GaN and SiC, ten of this method's conduction edges were within about 0.8 eV, as often high as low. MgO's was about 3 eV too low, and that of an oxide of Al and Ti 1.5 eV too high. So a change in the barrier for electrons between insulators was no better than predicting none.", "caveats": ["By our own rule, a cell is partly crystallised if its cations' strongest Bragg peak is over half a perfect crystal's. Glassy ones have 0.15 to 0.4 of it, and some lie between.", "The hybrid's gaps of these glasses can miss those of real films by about 2 eV either way. Silica's is 9.9 eV against a measured 8.9 (Afanas'ev and Stesmans, 2000), and MgO's barriers on GaN are 2.3 eV for holes and 0.1 for electrons, against a measured 1.2 and 2.8 (Supardan and colleagues, 2019)."], "quench_ps": 13.8, "partly_crystallised": false, "strongest_bragg_peak_of_the_cations": 0.248, "barriers_ev": {"electrons": 0.579, "holes": 1.644}, "r2scan_gap_at_one_k_point_ev": 1.524, "largest_force_left_ev_angstrom": 0.062, "structure_from_learned_potential": {"lattice_angstrom": [[9.228, 5.328, 0.0], [-9.228, 5.328, 0.0], [0.0, 0.0, 50.36]], "sites_fractional": [["Si", 0.9981, 0.5027, 0.5441], ["Si", 0.1706, 0.838, 0.5344], ["Si", 0.0013, 0.0038, 0.5461], ["Si", 0.171, 0.3385, 0.5458], ["Si", 0.3334, 0.671, 0.546], ["Si", 0.3293, 0.1666, 0.5476], ["Si", 0.5006, 0.5061, 0.547], ["Si", 0.6675, 0.8343, 0.5347], ["Si", 0.5075, 0.0051, 0.5458], ["Si", 0.6672, 0.3379, 0.5459], ["Si", 0.8371, 0.6696, 0.5442], ["Si", 0.8368, 0.1784, 0.5449], ["C", 0.1667, 0.6677, 0.5313], ["C", 0.3395, 0.005, 0.5323], ["C", 0.1661, 0.1678, 0.5326], ["C", 0.3361, 0.5064, 0.5325], ["C", 0.5003, 0.8357, 0.5316], ["C", 0.4974, 0.3355, 0.5339], ["C", 0.6695, 0.6676, 0.5313], ["C", 0.8347, 0.0057, 0.5326], ["C", 0.6685, 0.1713, 0.532], ["C", 0.8333, 0.503, 0.5314], ["C", 0.0022, 0.8385, 0.5312], ["C", 0.0034, 0.3386, 0.5318], ["Si", 0.1661, 0.6648, 0.4934], ["Si", 0.3359, 0.003, 0.4938], ["Si", 0.1673, 0.1675, 0.4951], ["Si", 0.3338, 0.5005, 0.4951], ["Si", 0.4992, 0.8335, 0.4935], ["Si", 0.4985, 0.3336, 0.4957], ["Si", 0.6662, 0.6647, 0.4935], ["Si", 0.8349, 0.0029, 0.4938], ["Si", 0.6672, 0.1682, 0.4947], ["Si", 0.8326, 0.4995, 0.4944], ["Si", 0.9997, 0.8343, 0.4933], ["Si", 0.0003, 0.3342, 0.4945], ["C", 0.1667, 0.5, 0.4818], ["C", 0.3333, 0.8333, 0.4818], ["C", 0.1667, 1.0, 0.4818], ["C", 0.3333, 0.3333, 0.4818], ["C", 0.5, 0.6667, 0.4818], ["C", 0.5, 0.1667, 0.4818], ["C", 0.6667, 0.5, 0.4818], ["C", 0.8333, 0.8333, 0.4818], ["C", 0.6667, 1.0, 0.4818], ["C", 0.8333, 0.3333, 0.4818], ["C", 0.0, 0.6667, 0.4818], ["C", 0.0, 0.1667, 0.4818], ["Si", 0.1667, 0.5, 0.4442], ["Si", 0.3333, 0.8333, 0.4442], ["Si", 0.1667, 1.0, 0.4442], ["Si", 0.3333, 0.3333, 0.4442], ["Si", 0.5, 0.6667, 0.4442], ["Si", 0.5, 0.1667, 0.4442], ["Si", 0.6667, 0.5, 0.4442], ["Si", 0.8333, 0.8333, 0.4442], ["Si", 0.6667, 1.0, 0.4442], ["Si", 0.8333, 0.3333, 0.4442], ["Si", 0.0, 0.6667, 0.4442], ["Si", 0.0, 0.1667, 0.4442], ["C", 0.1667, 0.6667, 0.4316], ["C", 0.3333, 0.0, 0.4316], ["C", 0.1667, 0.1667, 0.4316], ["C", 0.3333, 0.5, 0.4316], ["C", 0.5, 0.8333, 0.4316], ["C", 0.5, 0.3333, 0.4316], ["C", 0.6667, 0.6667, 0.4316], ["C", 0.8333, 0.0, 0.4316], ["C", 0.6667, 0.1667, 0.4316], ["C", 0.8333, 0.5, 0.4316], ["C", 0.0, 0.8333, 0.4316], ["C", 0.0, 0.3333, 0.4316], ["Si", 0.1667, 0.6667, 0.3942], ["Si", 0.3333, 0.0, 0.3942], ["Si", 0.1667, 0.1667, 0.3942], ["Si", 0.3333, 0.5, 0.3942], ["Si", 0.5, 0.8333, 0.3942], ["Si", 0.5, 0.3333, 0.3942], ["Si", 0.6667, 0.6667, 0.3942], ["Si", 0.8333, 0.0, 0.3942], ["Si", 0.6667, 0.1667, 0.3942], ["Si", 0.8333, 0.5, 0.3942], ["Si", 0.0, 0.8333, 0.3942], ["Si", 0.0, 0.3333, 0.3942], ["C", 1.0, 0.5, 0.3818], ["C", 0.1667, 0.8333, 0.3818], ["C", 0.0, 0.0, 0.3818], ["C", 0.1667, 0.3333, 0.3818], ["C", 0.3333, 0.6667, 0.3818], ["C", 0.3333, 0.1667, 0.3818], ["C", 0.5, 0.5, 0.3818], ["C", 0.6667, 0.8333, 0.3818], ["C", 0.5, 1.0, 0.3818], ["C", 0.6667, 0.3333, 0.3818], ["C", 0.8333, 0.6667, 0.3818], ["C", 0.8333, 0.1667, 0.3818], ["Si", 1.0, 0.5, 0.3442], ["Si", 0.1667, 0.8333, 0.3442], ["Si", 0.0, 0.0, 0.3442], ["Si", 0.1667, 0.3333, 0.3442], ["Si", 0.3333, 0.6667, 0.3442], ["Si", 0.3333, 0.1667, 0.3442], ["Si", 0.5, 0.5, 0.3442], ["Si", 0.6667, 0.8333, 0.3442], ["Si", 0.5, 1.0, 0.3442], ["Si", 0.6667, 0.3333, 0.3442], ["Si", 0.8333, 0.6667, 0.3442], ["Si", 0.8333, 0.1667, 0.3442], ["C", 0.1667, 0.6667, 0.3317], ["C", 0.3333, 0.0, 0.3317], ["C", 0.1667, 0.1667, 0.3317], ["C", 0.3333, 0.5, 0.3317], ["C", 0.5, 0.8333, 0.3317], ["C", 0.5, 0.3333, 0.3317], ["C", 0.6667, 0.6667, 0.3317], ["C", 0.8333, 0.0, 0.3317], ["C", 0.6667, 0.1667, 0.3317], ["C", 0.8333, 0.5, 0.3317], ["C", 0.0, 0.8333, 0.3317], ["C", 0.0, 0.3333, 0.3317], ["H", 0.1667, 0.6667, 0.3104], ["H", 0.3333, 0.0, 0.3104], ["H", 0.1667, 0.1667, 0.3104], ["H", 0.3333, 0.5, 0.3104], ["H", 0.5, 0.8333, 0.3104], ["H", 0.5, 0.3333, 0.3104], ["H", 0.6667, 0.6667, 0.3104], ["H", 0.8333, 0.0, 0.3104], ["H", 0.6667, 0.1667, 0.3104], ["H", 0.8333, 0.5, 0.3104], ["H", 0.0, 0.8333, 0.3104], ["H", 0.0, 0.3333, 0.3104], ["Si", 0.0002, 0.499, 0.002], ["Si", 0.1639, 0.8335, 0.9988], ["Si", 0.0011, 0.002, 0.9988], ["Si", 0.163, 0.3349, 0.0008], ["Si", 0.3312, 0.6722, 0.0036], ["Si", 0.3318, 0.17, 0.9989], ["Si", 0.4925, 0.5087, 0.9974], ["Si", 0.6601, 0.8332, 0.9989], ["Si", 0.4974, 0.0019, 0.9997], ["Si", 0.6697, 0.3356, 0.9998], ["Si", 0.8306, 0.662, 0.9984], ["Si", 0.8302, 0.166, 0.9994], ["C", 0.1627, 0.6689, 0.0136], ["C", 0.33, 0.0009, 0.0114], ["C", 0.165, 0.1675, 0.0128], ["C", 0.3296, 0.5021, 0.0131], ["C", 0.4999, 0.8378, 0.0135], ["C", 0.501, 0.3397, 0.0099], ["C", 0.6652, 0.6674, 0.0108], ["C", 0.8319, 0.9993, 0.0109], ["C", 0.6648, 0.1677, 0.0126], ["C", 0.8331, 0.5002, 0.0127], ["C", 0.9966, 0.8325, 0.0108], ["C", 0.9958, 0.3314, 0.0129], ["Si", 0.1658, 0.6674, 0.0507], ["Si", 0.3325, 0.0001, 0.0495], ["Si", 0.1662, 0.1664, 0.0499], ["Si", 0.3332, 0.4998, 0.0503], ["Si", 0.5008, 0.8348, 0.0505], ["Si", 0.5002, 0.335, 0.049], ["Si", 0.6664, 0.6665, 0.0492], ["Si", 0.8332, 0.9997, 0.0493], ["Si", 0.6663, 0.1669, 0.05], ["Si", 0.8329, 0.5, 0.0502], ["Si", 0.9994, 0.8333, 0.0493], ["Si", 0.9989, 0.3325, 0.0503], ["C", 0.1667, 0.5, 0.0624], ["C", 0.3333, 0.8333, 0.0624], ["C", 0.1667, 1.0, 0.0624], ["C", 0.3333, 0.3333, 0.0624], ["C", 0.5, 0.6667, 0.0624], ["C", 0.5, 0.1667, 0.0624], ["C", 0.6667, 0.5, 0.0624], ["C", 0.8333, 0.8333, 0.0624], ["C", 0.6667, 1.0, 0.0624], ["C", 0.8333, 0.3333, 0.0624], ["C", 0.0, 0.6667, 0.0624], ["C", 0.0, 0.1667, 0.0624], ["Si", 0.1667, 0.5, 0.1], ["Si", 0.3333, 0.8333, 0.1], ["Si", 0.1667, 1.0, 0.1], ["Si", 0.3333, 0.3333, 0.1], ["Si", 0.5, 0.6667, 0.1], ["Si", 0.5, 0.1667, 0.1], ["Si", 0.6667, 0.5, 0.1], ["Si", 0.8333, 0.8333, 0.1], ["Si", 0.6667, 1.0, 0.1], ["Si", 0.8333, 0.3333, 0.1], ["Si", 0.0, 0.6667, 0.1], ["Si", 0.0, 0.1667, 0.1], ["C", 0.1667, 0.6667, 0.1125], ["C", 0.3333, 0.0, 0.1125], ["C", 0.1667, 0.1667, 0.1125], ["C", 0.3333, 0.5, 0.1125], ["C", 0.5, 0.8333, 0.1125], ["C", 0.5, 0.3333, 0.1125], ["C", 0.6667, 0.6667, 0.1125], ["C", 0.8333, 0.0, 0.1125], ["C", 0.6667, 0.1667, 0.1125], ["C", 0.8333, 0.5, 0.1125], ["C", 0.0, 0.8333, 0.1125], ["C", 0.0, 0.3333, 0.1125], ["Si", 0.1667, 0.6667, 0.15], ["Si", 0.3333, 0.0, 0.15], ["Si", 0.1667, 0.1667, 0.15], ["Si", 0.3333, 0.5, 0.15], ["Si", 0.5, 0.8333, 0.15], ["Si", 0.5, 0.3333, 0.15], ["Si", 0.6667, 0.6667, 0.15], ["Si", 0.8333, 0.0, 0.15], ["Si", 0.6667, 0.1667, 0.15], ["Si", 0.8333, 0.5, 0.15], ["Si", 0.0, 0.8333, 0.15], ["Si", 0.0, 0.3333, 0.15], ["C", 1.0, 0.5, 0.1624], ["C", 0.1667, 0.8333, 0.1624], ["C", 0.0, 0.0, 0.1624], ["C", 0.1667, 0.3333, 0.1624], ["C", 0.3333, 0.6667, 0.1624], ["C", 0.3333, 0.1667, 0.1624], ["C", 0.5, 0.5, 0.1624], ["C", 0.6667, 0.8333, 0.1624], ["C", 0.5, 1.0, 0.1624], ["C", 0.6667, 0.3333, 0.1624], ["C", 0.8333, 0.6667, 0.1624], ["C", 0.8333, 0.1667, 0.1624], ["Si", 1.0, 0.5, 0.2], ["Si", 0.1667, 0.8333, 0.2], ["Si", 0.0, 0.0, 0.2], ["Si", 0.1667, 0.3333, 0.2], ["Si", 0.3333, 0.6667, 0.2], ["Si", 0.3333, 0.1667, 0.2], ["Si", 0.5, 0.5, 0.2], ["Si", 0.6667, 0.8333, 0.2], ["Si", 0.5, 1.0, 0.2], ["Si", 0.6667, 0.3333, 0.2], ["Si", 0.8333, 0.6667, 0.2], ["Si", 0.8333, 0.1667, 0.2], ["C", 0.1667, 0.6667, 0.2125], ["C", 0.3333, 0.0, 0.2125], ["C", 0.1667, 0.1667, 0.2125], ["C", 0.3333, 0.5, 0.2125], ["C", 0.5, 0.8333, 0.2125], ["C", 0.5, 0.3333, 0.2125], ["C", 0.6667, 0.6667, 0.2125], ["C", 0.8333, 0.0, 0.2125], ["C", 0.6667, 0.1667, 0.2125], ["C", 0.8333, 0.5, 0.2125], ["C", 0.0, 0.8333, 0.2125], ["C", 0.0, 0.3333, 0.2125], ["H", 0.1667, 0.6667, 0.2338], ["H", 0.3333, 0.0, 0.2338], ["H", 0.1667, 0.1667, 0.2338], ["H", 0.3333, 0.5, 0.2338], ["H", 0.5, 0.8333, 0.2338], ["H", 0.5, 0.3333, 0.2338], ["H", 0.6667, 0.6667, 0.2338], ["H", 0.8333, 0.0, 0.2338], ["H", 0.6667, 0.1667, 0.2338], ["H", 0.8333, 0.5, 0.2338], ["H", 0.0, 0.8333, 0.2338], ["H", 0.0, 0.3333, 0.2338], ["Ba", 0.385, 0.0603, 0.6942], ["Al", 0.054, 0.8295, 0.9347], ["O", 0.2058, 0.962, 0.9164], ["O", 0.4394, 0.3809, 0.7032], ["Ba", 0.1057, 0.9465, 0.8509], ["Ba", 0.8491, 0.178, 0.7166], ["O", 0.6357, 0.2283, 0.7236], ["O", 0.3192, 0.1776, 0.9669], ["Ba", 0.1148, 0.1651, 0.6149], ["Ba", 0.1002, 0.6107, 0.6693], ["O", 0.6249, 0.2937, 0.8688], ["O", 0.736, 0.9417, 0.6884], ["Ba", 0.3361, 0.5405, 0.6143], ["O", 0.5182, 0.0003, 0.5773], ["Al", 0.0016, 0.5447, 0.7634], ["O", 0.8274, 0.728, 0.8416], ["O", 0.4996, 0.4853, 0.8795], ["Al", 0.6388, 0.2676, 0.9035], ["Al", 0.6606, 0.1596, 0.9529], ["O", 0.3078, 0.7915, 0.6989], ["O", 0.2931, 0.4694, 0.6657], ["O", 0.4028, 0.6875, 0.7416], ["O", 0.1806, 0.7548, 0.8658], ["Al", 0.9083, 0.3551, 0.597], ["O", 0.2269, 0.2937, 0.7878], ["O", 0.4733, 0.5373, 0.9656], ["Ba", 0.2425, 0.7028, 0.8212], ["O", 0.6583, 0.1282, 0.9184], ["O", 0.7907, 0.3376, 0.6246], ["O", 0.6328, 0.8229, 0.9669], ["O", 0.0374, 0.3665, 0.6217], ["Ba", 0.4918, 0.6903, 0.689], ["O", 0.5157, 0.5419, 0.7871], ["Al", 0.2945, 0.1471, 0.9082], ["O", 0.986, 0.5137, 0.7978], ["O", 0.1546, 0.3271, 0.9687], ["Ba", 0.6019, 0.4389, 0.7454], ["O", 0.8722, 0.6023, 0.7555], ["O", 0.8467, 0.1926, 0.5773], ["O", 0.5206, 0.5366, 0.5784], ["Ba", 0.8124, 0.9737, 0.9285], ["O", 0.2195, 0.1533, 0.667], ["Al", 0.991, 0.7302, 0.7303], ["O", 0.2791, 0.6277, 0.9265], ["Ba", 0.7117, 0.54, 0.6135], ["O", 0.5065, 0.0169, 0.9673], ["Ba", 0.6185, 0.5445, 0.9257], ["Ba", 0.2348, 0.0492, 0.7704], ["Al", 0.1722, 0.1891, 0.9544], ["O", 0.0186, 0.3995, 0.7507], ["O", 0.8147, 0.1603, 0.9668], ["O", 0.3135, 0.1374, 0.5791], ["Ba", 0.5171, 0.109, 0.8221], ["O", 0.8324, 0.6352, 0.9659], ["O", 0.1816, 0.2125, 0.9202], ["Al", 0.3734, 0.418, 0.8095], ["O", 0.4928, 0.3782, 0.6464], ["O", 0.9023, 0.8005, 0.9156], ["Ba", 0.2646, 0.4236, 0.7417], ["O", 0.8515, 0.687, 0.5755], ["O", 0.137, 0.7061, 0.7464], ["O", 0.4778, 0.2462, 0.916], ["O", 0.998, 0.5098, 0.5765], ["O", 0.9175, 0.6488, 0.6997], ["Al", 0.4761, 0.3298, 0.8634], ["Al", 0.6717, 0.9854, 0.6594], ["O", 0.2518, 0.9559, 0.8131], ["Ba", 0.7009, 0.393, 0.6803], ["O", 0.5546, 0.7523, 0.9171], ["O", 0.9132, 0.3418, 0.6765], ["O", 0.0104, 0.5039, 0.9687], ["Ba", 0.9707, 0.2708, 0.7954], ["O", 0.9829, 0.9872, 0.5777], ["Al", 0.3179, 0.7867, 0.7335], ["O", 0.3076, 0.4978, 0.8328], ["Al", 0.4596, 0.6911, 0.9482], ["O", 0.6804, 0.3442, 0.5776], ["Al", 0.3518, 0.3416, 0.6705], ["O", 0.0329, 0.6499, 0.9291], ["O", 0.1563, 0.8136, 0.9658], ["Al", 0.5834, 0.1279, 0.7538], ["O", 0.5336, 0.2244, 0.7756], ["Ba", 0.972, 0.9137, 0.678], ["O", 0.0201, 0.0144, 0.9655], ["O", 0.7215, 0.0983, 0.7663], ["Al", 0.89, 0.2744, 0.6447], ["Al", 0.8698, 0.5066, 0.9485], ["O", 0.1798, 0.3428, 0.5772], ["O", 0.3291, 0.6946, 0.577], ["Ba", 0.5105, 0.1595, 0.615], ["Ba", 0.9198, 0.6166, 0.8809], ["O", 0.0597, 0.916, 0.7283], ["Ba", 0.5912, 0.8201, 0.7783], ["O", 0.0048, 0.7519, 0.6373], ["O", 0.7834, 0.4252, 0.918], ["Ba", 0.6932, 0.9173, 0.5979], ["O", 0.3051, 0.1805, 0.8731], ["O", 0.4174, 0.9642, 0.7467], ["O", 0.3267, 0.6892, 0.9714], ["O", 0.8331, 0.089, 0.6392], ["Ba", 0.7447, 0.5312, 0.8094], ["Ba", 0.2475, 0.4366, 0.8876], ["Ba", 0.5979, 0.7241, 0.8543], ["O", 0.6994, 0.3368, 0.9665], ["O", 0.5908, 0.0945, 0.6627], ["O", 0.5647, 0.8222, 0.641], ["Ba", 0.108, 0.7986, 0.5957], ["Al", 0.1686, 0.6478, 0.9507], ["O", 0.4727, 0.3505, 0.8286], ["Ba", 0.3808, 0.8749, 0.9018], ["O", 0.53, 0.8737, 0.8226]]}, "structure_after_r2scan": {"lattice_angstrom": [[9.228, 5.328, 0.0], [-9.228, 5.328, 0.0], [0.0, 0.0, 50.36]], "sites_fractional": [["Si", 0.9982, 0.5003, 0.5445], ["Si", 0.1706, 0.8365, 0.5356], ["Si", 0.0006, 0.0011, 0.5459], ["Si", 0.1709, 0.3359, 0.5457], ["Si", 0.3339, 0.6693, 0.5459], ["Si", 0.3289, 0.1643, 0.5477], ["Si", 0.5009, 0.5048, 0.5472], ["Si", 0.6679, 0.8332, 0.5348], ["Si", 0.5067, 0.0043, 0.5457], ["Si", 0.6712, 0.3361, 0.5461], ["Si", 0.837, 0.6674, 0.5444], ["Si", 0.836, 0.1743, 0.5448], ["C", 0.1668, 0.6665, 0.5316], ["C", 0.3389, 0.0035, 0.5321], ["C", 0.1663, 0.1663, 0.5326], ["C", 0.3361, 0.5043, 0.5326], ["C", 0.5006, 0.8348, 0.5316], ["C", 0.4997, 0.3342, 0.5347], ["C", 0.6694, 0.6665, 0.5315], ["C", 0.8351, 0.004, 0.5321], ["C", 0.6685, 0.1696, 0.5318], ["C", 0.8339, 0.5015, 0.5314], ["C", 0.002, 0.8363, 0.5312], ["C", 0.0034, 0.3365, 0.532], ["Si", 0.1659, 0.6647, 0.4936], ["Si", 0.3354, 0.0024, 0.4939], ["Si", 0.1671, 0.1669, 0.4952], ["Si", 0.3338, 0.5002, 0.4952], ["Si", 0.4993, 0.8333, 0.4936], ["Si", 0.499, 0.3333, 0.496], ["Si", 0.6662, 0.6645, 0.4936], ["Si", 0.8349, 0.0025, 0.4937], ["Si", 0.6672, 0.1678, 0.4947], ["Si", 0.8329, 0.4993, 0.4945], ["Si", 0.0001, 0.8339, 0.4935], ["Si", 0.0002, 0.3339, 0.4947], ["C", 0.1667, 0.5, 0.4818], ["C", 0.3333, 0.8333, 0.4818], ["C", 0.1667, 1.0, 0.4818], ["C", 0.3333, 0.3333, 0.4818], ["C", 0.5, 0.6667, 0.4818], ["C", 0.5, 0.1667, 0.4818], ["C", 0.6667, 0.5, 0.4818], ["C", 0.8333, 0.8333, 0.4818], ["C", 0.6667, 1.0, 0.4818], ["C", 0.8333, 0.3333, 0.4818], ["C", 0.0, 0.6667, 0.4818], ["C", 0.0, 0.1667, 0.4818], ["Si", 0.1667, 0.5, 0.4442], ["Si", 0.3333, 0.8333, 0.4442], ["Si", 0.1667, 1.0, 0.4442], ["Si", 0.3333, 0.3333, 0.4442], ["Si", 0.5, 0.6667, 0.4442], ["Si", 0.5, 0.1667, 0.4442], ["Si", 0.6667, 0.5, 0.4442], ["Si", 0.8333, 0.8333, 0.4442], ["Si", 0.6667, 1.0, 0.4442], ["Si", 0.8333, 0.3333, 0.4442], ["Si", 0.0, 0.6667, 0.4442], ["Si", 0.0, 0.1667, 0.4442], ["C", 0.1667, 0.6667, 0.4316], ["C", 0.3333, 0.0, 0.4316], ["C", 0.1667, 0.1667, 0.4316], ["C", 0.3333, 0.5, 0.4316], ["C", 0.5, 0.8333, 0.4316], ["C", 0.5, 0.3333, 0.4316], ["C", 0.6667, 0.6667, 0.4316], ["C", 0.8333, 0.0, 0.4316], ["C", 0.6667, 0.1667, 0.4316], ["C", 0.8333, 0.5, 0.4316], ["C", 0.0, 0.8333, 0.4316], ["C", 0.0, 0.3333, 0.4316], ["Si", 0.1667, 0.6667, 0.3942], ["Si", 0.3333, 0.0, 0.3942], ["Si", 0.1667, 0.1667, 0.3942], ["Si", 0.3333, 0.5, 0.3942], ["Si", 0.5, 0.8333, 0.3942], ["Si", 0.5, 0.3333, 0.3942], ["Si", 0.6667, 0.6667, 0.3942], ["Si", 0.8333, 0.0, 0.3942], ["Si", 0.6667, 0.1667, 0.3942], ["Si", 0.8333, 0.5, 0.3942], ["Si", 0.0, 0.8333, 0.3942], ["Si", 0.0, 0.3333, 0.3942], ["C", 1.0, 0.5, 0.3818], ["C", 0.1667, 0.8333, 0.3818], ["C", 0.0, 0.0, 0.3818], ["C", 0.1667, 0.3333, 0.3818], ["C", 0.3333, 0.6667, 0.3818], ["C", 0.3333, 0.1667, 0.3818], ["C", 0.5, 0.5, 0.3818], ["C", 0.6667, 0.8333, 0.3818], ["C", 0.5, 1.0, 0.3818], ["C", 0.6667, 0.3333, 0.3818], ["C", 0.8333, 0.6667, 0.3818], ["C", 0.8333, 0.1667, 0.3818], ["Si", 1.0, 0.5, 0.3442], ["Si", 0.1667, 0.8333, 0.3442], ["Si", 0.0, 0.0, 0.3442], ["Si", 0.1667, 0.3333, 0.3442], ["Si", 0.3333, 0.6667, 0.3442], ["Si", 0.3333, 0.1667, 0.3442], ["Si", 0.5, 0.5, 0.3442], ["Si", 0.6667, 0.8333, 0.3442], ["Si", 0.5, 1.0, 0.3442], ["Si", 0.6667, 0.3333, 0.3442], ["Si", 0.8333, 0.6667, 0.3442], ["Si", 0.8333, 0.1667, 0.3442], ["C", 0.1667, 0.6667, 0.3317], ["C", 0.3333, 0.0, 0.3317], ["C", 0.1667, 0.1667, 0.3317], ["C", 0.3333, 0.5, 0.3317], ["C", 0.5, 0.8333, 0.3317], ["C", 0.5, 0.3333, 0.3317], ["C", 0.6667, 0.6667, 0.3317], ["C", 0.8333, 0.0, 0.3317], ["C", 0.6667, 0.1667, 0.3317], ["C", 0.8333, 0.5, 0.3317], ["C", 0.0, 0.8333, 0.3317], ["C", 0.0, 0.3333, 0.3317], ["H", 0.1667, 0.6667, 0.3104], ["H", 0.3333, 0.0, 0.3104], ["H", 0.1667, 0.1667, 0.3104], ["H", 0.3333, 0.5, 0.3104], ["H", 0.5, 0.8333, 0.3104], ["H", 0.5, 0.3333, 0.3104], ["H", 0.6667, 0.6667, 0.3104], ["H", 0.8333, 0.0, 0.3104], ["H", 0.6667, 0.1667, 0.3104], ["H", 0.8333, 0.5, 0.3104], ["H", 0.0, 0.8333, 0.3104], ["H", 0.0, 0.3333, 0.3104], ["Si", 0.0006, 0.4955, 0.0024], ["Si", 0.1637, 0.8297, 0.9987], ["Si", 0.001, 0.9997, 0.999], ["Si", 0.1638, 0.3319, 0.0007], ["Si", 0.3317, 0.669, 0.0038], ["Si", 0.3316, 0.1661, 0.9991], ["Si", 0.4931, 0.5041, 0.998], ["Si", 0.6595, 0.8293, 0.9992], ["Si", 0.4977, 0.9992, 1.0], ["Si", 0.6698, 0.3318, 0.0], ["Si", 0.8306, 0.6582, 0.9984], ["Si", 0.8305, 0.1626, 0.9997], ["C", 0.1632, 0.6661, 0.0137], ["C", 0.3297, 0.9976, 0.0115], ["C", 0.1655, 0.1652, 0.013], ["C", 0.3299, 0.4993, 0.0133], ["C", 0.4997, 0.835, 0.0137], ["C", 0.501, 0.3361, 0.0101], ["C", 0.6657, 0.6643, 0.011], ["C", 0.8315, 0.996, 0.0111], ["C", 0.6651, 0.1649, 0.0129], ["C", 0.8334, 0.4972, 0.0129], ["C", 0.9967, 0.8298, 0.0106], ["C", 0.9967, 0.3284, 0.013], ["Si", 0.1658, 0.667, 0.0506], ["Si", 0.3322, 0.9992, 0.0494], ["Si", 0.1662, 0.166, 0.0499], ["Si", 0.333, 0.4992, 0.0503], ["Si", 0.5007, 0.8344, 0.0504], ["Si", 0.5003, 0.3343, 0.049], ["Si", 0.6666, 0.6661, 0.0491], ["Si", 0.833, 0.999, 0.0493], ["Si", 0.6664, 0.1664, 0.05], ["Si", 0.8329, 0.4994, 0.0502], ["Si", 0.9993, 0.8327, 0.0491], ["Si", 0.999, 0.3318, 0.0503], ["C", 0.1667, 0.5, 0.0624], ["C", 0.3333, 0.8333, 0.0624], ["C", 0.1667, 1.0, 0.0624], ["C", 0.3333, 0.3333, 0.0624], ["C", 0.5, 0.6667, 0.0624], ["C", 0.5, 0.1667, 0.0624], ["C", 0.6667, 0.5, 0.0624], ["C", 0.8333, 0.8333, 0.0624], ["C", 0.6667, 1.0, 0.0624], ["C", 0.8333, 0.3333, 0.0624], ["C", 0.0, 0.6667, 0.0624], ["C", 0.0, 0.1667, 0.0624], ["Si", 0.1667, 0.5, 0.1], ["Si", 0.3333, 0.8333, 0.1], ["Si", 0.1667, 1.0, 0.1], ["Si", 0.3333, 0.3333, 0.1], ["Si", 0.5, 0.6667, 0.1], ["Si", 0.5, 0.1667, 0.1], ["Si", 0.6667, 0.5, 0.1], ["Si", 0.8333, 0.8333, 0.1], ["Si", 0.6667, 1.0, 0.1], ["Si", 0.8333, 0.3333, 0.1], ["Si", 0.0, 0.6667, 0.1], ["Si", 0.0, 0.1667, 0.1], ["C", 0.1667, 0.6667, 0.1125], ["C", 0.3333, 0.0, 0.1125], ["C", 0.1667, 0.1667, 0.1125], ["C", 0.3333, 0.5, 0.1125], ["C", 0.5, 0.8333, 0.1125], ["C", 0.5, 0.3333, 0.1125], ["C", 0.6667, 0.6667, 0.1125], ["C", 0.8333, 0.0, 0.1125], ["C", 0.6667, 0.1667, 0.1125], ["C", 0.8333, 0.5, 0.1125], ["C", 0.0, 0.8333, 0.1125], ["C", 0.0, 0.3333, 0.1125], ["Si", 0.1667, 0.6667, 0.15], ["Si", 0.3333, 0.0, 0.15], ["Si", 0.1667, 0.1667, 0.15], ["Si", 0.3333, 0.5, 0.15], ["Si", 0.5, 0.8333, 0.15], ["Si", 0.5, 0.3333, 0.15], ["Si", 0.6667, 0.6667, 0.15], ["Si", 0.8333, 0.0, 0.15], ["Si", 0.6667, 0.1667, 0.15], ["Si", 0.8333, 0.5, 0.15], ["Si", 0.0, 0.8333, 0.15], ["Si", 0.0, 0.3333, 0.15], ["C", 1.0, 0.5, 0.1624], ["C", 0.1667, 0.8333, 0.1624], ["C", 0.0, 0.0, 0.1624], ["C", 0.1667, 0.3333, 0.1624], ["C", 0.3333, 0.6667, 0.1624], ["C", 0.3333, 0.1667, 0.1624], ["C", 0.5, 0.5, 0.1624], ["C", 0.6667, 0.8333, 0.1624], ["C", 0.5, 1.0, 0.1624], ["C", 0.6667, 0.3333, 0.1624], ["C", 0.8333, 0.6667, 0.1624], ["C", 0.8333, 0.1667, 0.1624], ["Si", 1.0, 0.5, 0.2], ["Si", 0.1667, 0.8333, 0.2], ["Si", 0.0, 0.0, 0.2], ["Si", 0.1667, 0.3333, 0.2], ["Si", 0.3333, 0.6667, 0.2], ["Si", 0.3333, 0.1667, 0.2], ["Si", 0.5, 0.5, 0.2], ["Si", 0.6667, 0.8333, 0.2], ["Si", 0.5, 1.0, 0.2], ["Si", 0.6667, 0.3333, 0.2], ["Si", 0.8333, 0.6667, 0.2], ["Si", 0.8333, 0.1667, 0.2], ["C", 0.1667, 0.6667, 0.2125], ["C", 0.3333, 0.0, 0.2125], ["C", 0.1667, 0.1667, 0.2125], ["C", 0.3333, 0.5, 0.2125], ["C", 0.5, 0.8333, 0.2125], ["C", 0.5, 0.3333, 0.2125], ["C", 0.6667, 0.6667, 0.2125], ["C", 0.8333, 0.0, 0.2125], ["C", 0.6667, 0.1667, 0.2125], ["C", 0.8333, 0.5, 0.2125], ["C", 0.0, 0.8333, 0.2125], ["C", 0.0, 0.3333, 0.2125], ["H", 0.1667, 0.6667, 0.2338], ["H", 0.3333, 0.0, 0.2338], ["H", 0.1667, 0.1667, 0.2338], ["H", 0.3333, 0.5, 0.2338], ["H", 0.5, 0.8333, 0.2338], ["H", 0.5, 0.3333, 0.2338], ["H", 0.6667, 0.6667, 0.2338], ["H", 0.8333, 0.0, 0.2338], ["H", 0.6667, 0.1667, 0.2338], ["H", 0.8333, 0.5, 0.2338], ["H", 0.0, 0.8333, 0.2338], ["H", 0.0, 0.3333, 0.2338], ["Ba", 0.3845, 0.0236, 0.6934], ["Al", 0.0584, 0.8154, 0.9336], ["O", 0.2106, 0.9436, 0.9153], ["O", 0.431, 0.3501, 0.7026], ["Ba", 0.1157, 0.9162, 0.8517], ["Ba", 0.8374, 0.1424, 0.7149], ["O", 0.6244, 0.1896, 0.7229], ["O", 0.3191, 0.1711, 0.9672], ["Ba", 0.0972, 0.1575, 0.6144], ["Ba", 0.0934, 0.574, 0.6676], ["O", 0.6319, 0.2729, 0.8689], ["O", 0.7322, 0.9071, 0.6859], ["Ba", 0.328, 0.5284, 0.6132], ["O", 0.5147, 0.9989, 0.5773], ["Al", 0.9966, 0.5042, 0.7623], ["O", 0.8391, 0.7052, 0.8409], ["O", 0.5061, 0.4618, 0.8793], ["Al", 0.6433, 0.2504, 0.9036], ["Al", 0.6626, 0.1528, 0.9531], ["O", 0.3032, 0.7519, 0.6981], ["O", 0.2808, 0.4322, 0.6643], ["O", 0.3966, 0.6464, 0.7409], ["O", 0.1846, 0.7158, 0.866], ["Al", 0.8753, 0.344, 0.5955], ["O", 0.2328, 0.2646, 0.7872], ["O", 0.4744, 0.5283, 0.966], ["Ba", 0.2438, 0.6673, 0.8204], ["O", 0.664, 0.113, 0.9187], ["O", 0.7673, 0.3187, 0.6258], ["O", 0.6296, 0.8152, 0.9672], ["O", 0.014, 0.3539, 0.6205], ["Ba", 0.488, 0.6529, 0.6878], ["O", 0.5254, 0.5157, 0.7879], ["Al", 0.2996, 0.1303, 0.9083], ["O", 0.9855, 0.4745, 0.7968], ["O", 0.1587, 0.3237, 0.9686], ["Ba", 0.5914, 0.4012, 0.7459], ["O", 0.8653, 0.5589, 0.7546], ["O", 0.8408, 0.1818, 0.5772], ["O", 0.5208, 0.5353, 0.5787], ["Ba", 0.8099, 0.9554, 0.9296], ["O", 0.226, 0.1213, 0.6646], ["Al", 0.9842, 0.6924, 0.7302], ["O", 0.2814, 0.6162, 0.927], ["Ba", 0.7078, 0.5389, 0.6148], ["O", 0.5081, 0.0142, 0.9678], ["Ba", 0.6141, 0.5224, 0.9262], ["Ba", 0.2313, 0.01, 0.7703], ["Al", 0.1741, 0.1839, 0.9544], ["O", 0.0115, 0.3587, 0.7493], ["O", 0.8159, 0.1547, 0.9672], ["O", 0.3111, 0.1329, 0.5792], ["Ba", 0.521, 0.0801, 0.8214], ["O", 0.8319, 0.6272, 0.966], ["O", 0.1904, 0.2015, 0.9199], ["Al", 0.3789, 0.3888, 0.8092], ["O", 0.4984, 0.3646, 0.647], ["O", 0.9066, 0.7876, 0.9151], ["Ba", 0.2568, 0.383, 0.7403], ["O", 0.8493, 0.6802, 0.5759], ["O", 0.1313, 0.6672, 0.7456], ["O", 0.4825, 0.2268, 0.9167], ["O", 0.9954, 0.5038, 0.5768], ["O", 0.9158, 0.6185, 0.6989], ["Al", 0.4807, 0.306, 0.863], ["Al", 0.6652, 0.9503, 0.6572], ["O", 0.257, 0.9219, 0.8133], ["Ba", 0.6953, 0.371, 0.6806], ["O", 0.5534, 0.7304, 0.9173], ["O", 0.8986, 0.3092, 0.6754], ["O", 0.0115, 0.4971, 0.9693], ["Ba", 0.9663, 0.229, 0.7934], ["O", 0.9776, 0.9798, 0.5774], ["Al", 0.3124, 0.7462, 0.7327], ["O", 0.3161, 0.47, 0.8327], ["Al", 0.4594, 0.6779, 0.9487], ["O", 0.6982, 0.3406, 0.578], ["Al", 0.3481, 0.3112, 0.6695], ["O", 0.0338, 0.6355, 0.9291], ["O", 0.1544, 0.805, 0.9657], ["Al", 0.5762, 0.0893, 0.7531], ["O", 0.5242, 0.1837, 0.7749], ["Ba", 0.972, 0.8806, 0.678], ["O", 0.0198, 0.014, 0.966], ["O", 0.7171, 0.0638, 0.7655], ["Al", 0.8697, 0.2499, 0.6428], ["Al", 0.8705, 0.4973, 0.9491], ["O", 0.1819, 0.338, 0.5772], ["O", 0.3318, 0.6927, 0.5772], ["Ba", 0.4929, 0.1465, 0.6162], ["Ba", 0.9205, 0.5936, 0.8811], ["O", 0.0444, 0.8768, 0.73], ["Ba", 0.5884, 0.7854, 0.7769], ["O", 0.9938, 0.7264, 0.6376], ["O", 0.7861, 0.4087, 0.9186], ["Ba", 0.6773, 0.8969, 0.5954], ["O", 0.3125, 0.1553, 0.8731], ["O", 0.413, 0.9225, 0.7463], ["O", 0.328, 0.6835, 0.9715], ["O", 0.8205, 0.0663, 0.6368], ["Ba", 0.753, 0.5048, 0.809], ["Ba", 0.2593, 0.4328, 0.8882], ["Ba", 0.6036, 0.6953, 0.8526], ["O", 0.7006, 0.3309, 0.9669], ["O", 0.5754, 0.0509, 0.6609], ["O", 0.5642, 0.7849, 0.6389], ["Ba", 0.1028, 0.7898, 0.5961], ["Al", 0.1699, 0.6375, 0.9509], ["O", 0.4784, 0.3214, 0.8281], ["Ba", 0.3886, 0.8573, 0.9006], ["O", 0.5338, 0.8441, 0.822]]}, "definitions": "The barrier for holes is the channel's valence edge less the insulator's, and that for electrons is the insulator's conduction edge less the channel's. By our own rule, the glass's valence edge passes over one filled level for every 20 anions, which in oxides usually puts it 0.2 to 0.7 eV under the highest, and with nitrogen can put it further. Its conduction edge passes over up to as many empty levels that are spread over fewer than ten atoms.", "run_times": ["r²SCAN and HSE06 on the channel's crystal (8 atoms): 8 s on 16 vCPUs (Intel Xeon).", "melt, quench and vibrations of the glass with PET-MAD, 6 runs (99 atoms): 1,309 to 2,111 s each on 4 vCPUs (AMD EPYC).", "r²SCAN relaxation of the glass in the DFT code, 6 runs (99 atoms): 98 to 584 s each on 16 vCPUs (AMD EPYC).", "levels of the glass in the DFT code, once with HSE06 and twice with dielectric-dependent PBE0, 6 runs (99 atoms): 202 to 371 s each on 16 vCPUs (AMD EPYC).", "melt and quench of the insulator on the channel with PET-MAD, 10 runs (279 atoms): 486 to 1,387 s each on 16 vCPUs (AMD EPYC, Intel Xeon).", "r²SCAN relaxation of the stack in the DFT code, 10 runs (375 atoms): 350 to 1,085 s each on 16 vCPUs (Intel Xeon)."]}